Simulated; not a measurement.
{"formula": "VPd12Bi3", "space_group": "P4/mmm", "property": "relaxed structure and formation energy", "method": {"name": "r²SCAN", "program": "dft", "known_error": "On magnetic metals in our tests, it missed measured formation enthalpies by 0.08 eV per atom and volumes by 2% on average. Its competing phases and elements may have used any of our builds. Put on one zero, their energies agreed within 0.13 meV per atom in nine of ten, but about one magnetic run in fifty ended in another state."}, "notes": ["A learned potential took the relaxation's first steps, and DFT finished it. No distortion of lower symmetry was looked for, except any that an order of spins or orbitals brings, so the crystal may be unstable against one.", "The values with spin–orbit coupling rest on a further run, with no atom moved and the spins started along c. All the others leave it out. In our tests on four compounds of Pb, formation energies lay 0.12 eV per atom below measured enthalpies on average without the coupling, and 0.03 below with it.", "The hull is built from a list of measured and predicted phases of these elements, in the same method. Most of those were relaxed by a learned potential and then loosely by DFT, which in a few left the potential's cell as it was.", "In our tests the cohesive energies of 22 transition metals missed by 0.4 eV per atom on average, and a compound carries its elements' errors in proportion.", "Without spin–orbit coupling, which lowers free atoms of Tl, Pb, Bi and Po, the cohesive energy is too high.", "The states at the Fermi level are averaged over about 0.1 eV.", "A label such as Pd1 counts that element's sites, in the structure's order.", "The formation energy is relative to bcc V, fcc Pd (ferromagnetic in r²SCAN, unlike the real metal; the moments lower that metal by about 10 meV per Pd atom) and rhombohedral Bi.", "Our list of phases has no other structure of this formula, so none was compared.", "r²SCAN can give a metal moments that are too large, or that the real one lacks, and can choose the wrong order."], "caution": "Some of these results are doubtful; see the notes after them.", "structure": {"cell": {"a": 4.05, "c": 16.193}, "sites": [["V", "1a", 0, 0, 0], ["Pd", "1c", 0.5, 0.5, 0], ["Pd", "1d", 0.5, 0.5, 0.5], ["Pd", "2h", 0.5, 0.5, 0.2461], ["Pd", "4i", 0, 0.5, 0.1139], ["Pd", "4i", 0, 0.5, 0.372], ["Bi", "1b", 0, 0, 0.5], ["Bi", "2g", 0, 0, 0.2403]], "relaxed_in": "r²SCAN", "before_relaxation": {"source": "a calculated one from the Alexandria database", "space_group": "P4/mmm", "cell": {"a": 4.074, "c": 16.388}, "sites": [["V", "1a", 0, 0, 0], ["Pd", "1c", 0.5, 0.5, 0], ["Pd", "1d", 0.5, 0.5, 0.5], ["Pd", "2h", 0.5, 0.5, 0.2441], ["Pd", "4i", 0, 0.5, 0.1118], ["Pd", "4i", 0, 0.5, 0.3716], ["Bi", "1b", 0, 0, 0.5], ["Bi", "2g", 0, 0, 0.2413]]}}, "values": {"formation_energy_eV_per_atom": -0.228, "energy_above_hull_meV_per_atom": 21, "cohesive_energy_eV_per_atom": 4.02, "band_gap_eV": 0.0, "states_at_fermi_level_per_eV_per_atom": 0.52, "unenhanced_sommerfeld_coefficient_mJ_per_K2_per_mol_of_atoms": 1.23, "density_g_per_cm3": 12.22, "volume_Å3_per_atom": 16.6, "magnetic_order": "ferromagnetic", "kind_of_order_is_decided_in_this_method": false, "net_moment_μB_per_formula_unit": 2.48, "formation_energy_with_spin_orbit_eV_per_atom": -0.187, "band_gap_with_spin_orbit_eV": 0.0, "states_at_fermi_level_with_spin_orbit_per_eV_per_atom": 0.65, "dimensions_of_bonding": 3, "is_polar": false, "nearest_neighbours_Å": {"Pd–Pd": 2.74, "V–Pd": 2.74, "Pd–Bi": 2.86}, "neighbours": {"V": "12 Pd (8 at 2.74 and 4 at 2.86 Å) [cuboctahedron]", "Pd1": "8 Pd at 2.74 Å and 4 V at 2.86 Å [cuboctahedron]", "Pd2 and Pd3": "4 Bi at 2.86 to 2.87 Å and 8 Pd at 2.87 to 2.95 Å [cuboctahedron]", "Pd4": "2 V at 2.74 Å, 8 Pd (2 at 2.74, 4 at 2.86 and 2 at 2.95 Å) and 2 Bi at 2.88 Å [cuboctahedron]", "Pd5": "8 Pd (4 at 2.86, 2 at 2.87 and 2 at 2.90 Å) and 4 Bi (2 at 2.90 and 2 at 2.94 Å) [cuboctahedron]", "Bi1 and Bi2": "12 Pd at 2.86 to 2.94 Å [cuboctahedron]"}, "shortest_distances_of_other_pairs_Å": {"V–Bi": 3.89}, "lowest_mixture_of_other_formulas": [{"formula": "Pd3Bi", "space_group": "Pmma", "share_of_atoms": 0.75, "formation_energy_eV_per_atom": -0.239, "structure_is_from": "the Materials Project"}, {"formula": "VPd3", "space_group": "I4/mmm", "share_of_atoms": 0.25, "formation_energy_eV_per_atom": -0.278, "structure_is_from": "the Materials Project"}], "energy_above_that_mixture_meV_per_atom": 21}, "notes_on_the_results": {"notes": ["The magnetic order is undecided, since the lowest states are too close to rank with confidence."]}, "run_times": {"relaxation_and_ground_state": ["The learned potential PET-OMat, first guess at the structure, which DFT may not use (16 atoms): 9 s on 4 vCPUs (AMD EPYC).", "r²SCAN single point, 3 runs (16 atoms): from 11 s (144 k-points, light settings) to 26 s (144 k-points, spin-polarised, light settings) on 4 vCPUs (Intel Xeon), summing to 52 s.", "r²SCAN single point, 12 runs (spin-polarised): from 16 s (32 atoms, 72 k-points, light settings) to 12 min (64 atoms, 256 k-points) on 16 vCPUs, summing to 28 min.", "r²SCAN relaxation, 3 runs (spin-polarised): from 46 s (16 atoms, 243 k-points, 5 steps) to 8.8 min (64 atoms, 256 k-points, 4 steps) on 16 vCPUs, summing to 11 min.", "r²SCAN single point (64 atoms, 108 k-points, spin-polarised): 23 min on 32 vCPUs (AMD EPYC).", "r²SCAN single point with band energies (16 atoms, 1,024 k-points, bands at 103 k-points, spin-polarised): 53 s on 16 vCPUs (AMD EPYC).", "r²SCAN single point with density of states (16 atoms, 98 k-points, 784-point k-mesh for the density of states, spin-polarised): 25 s on 16 vCPUs (Intel Xeon).", "r²SCAN+SOC single point with density of states (16 atoms, 98 k-points, 784-point k-mesh for the density of states): 99 s on 16 vCPUs (Intel Xeon).", "Together these used 24 vCPU-hours."]}}